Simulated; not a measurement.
{"formula": "Cs2KMnF6", "space_group": "Fm-3m", "property": "the elastic constants, and the bulk, shear and Young's moduli", "method": {"name": "small strains, starting from the crystal as relaxed in rev-vdW-DF2", "program": "VASP 6.6.1", "run_in": "rev-vdW-DF2", "as_run": ["VASP strained the relaxed crystal, in rev-vdW-DF2."], "in_general": "The cell is strained slightly along each independent direction, its atoms are relaxed, and the elastic constants are read from the stresses, in the ground state's own method and magnetic order. The moduli are Hill's means for a dense polycrystal at 0 K. They say how a perfect crystal gives at first, and nothing of when it yields or breaks. Our DFT code, VASP or ABINIT gives the forces and stresses, and our own scripts fit the constants to them. Outside our DFT code they also relax the atoms, and they correct VASP's stress for its cutoff."}, "notes": ["VASP strained the relaxed crystal, in rev-vdW-DF2."], "caution": "Some of these results are doubtful; see the notes after them.", "values": {"bulk_modulus_in_GPa": null, "shear_modulus_in_GPa": null, "Young's_modulus_in_GPa": null}, "structure": {"cell": {"a": 9.044}, "sites": [["Cs", "8c", 0.25, 0.25, 0.25], ["K", "4a", 0, 0, 0], ["Mn", "4b", 0.5, 0.5, 0.5], ["F", "24e", 0.2837, 0, 0]], "relaxed_in": "rev-vdW-DF2", "starting_structure": "a calculated one from the Materials Project"}, "notes_on_the_results": {"notes": ["Stiffness: no reliable result. A strained cell lies 1.6 meV per atom lower than it would if its stress were linear in the strain, so the stresses give no reliable elastic constants. That can happen where a strain lets an open shell's orbitals or spins settle into another state, or where the crystal is near an instability.", "A linear fit to the stresses all the same gives, in GPa, C₁₁ = −11.8, C₁₂ = 61.8, C₄₄ = 15.4 (atoms relaxed under strains of about 1%, averaged over magnetic domains). By those the crystal would be mechanically unstable. These numbers may be far off, and don't count as results."]}, "run_times": {"this_calculation": ["The learned potential PET-OMat, finite-difference Hessian to precondition DFT's relaxation, 5 runs (10 atoms): 10 to 11 s each on 4 vCPUs (AMD EPYC), summing to 52 s.", "VASP, rev-vdW-DF2 relaxation in a fixed cell for the elastic constants, 5 runs (10 atoms, 9×9×9 k-mesh, spin-polarised): from 7.2 min (2 steps) to 2.1 h (11 steps) on 16 vCPUs, summing to 4.3 h.", "VASP, rev-vdW-DF2 single point for the elastic constants (10 atoms, 9×9×9 k-mesh, spin-polarised): 7.0 min on 16 vCPUs (Intel Xeon).", "Together these used 71 vCPU-hours."]}}